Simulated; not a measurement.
{"subject": "A step of wet etching: the Mo–O bond of MoO₂(OH)–OMoO₂OH, attacked in water by H₂PO₄⁻, with 3 further water molecules", "context": "The cluster is a free molecule that stands for one site of MoO₃, as on the metal in an oxidising bath, with no lattice to hold it. A metal starts with at most four neighbours here, fewer than it has in many solids, and so may react far more easily than its film. Its levels include its uptake of water, which is taken to be fast, so they aren't like for like with a nonmetal's. It can take up only the case's own few waters, which it shares with any second metal, so it may still have too few. The etchant is met in hot phosphoric acid. Clusters and etchants are crossed systematically, so this needn't be a workable etch, and one step's rate isn't a film's etch rate.", "cluster_smiles": "[O]=[Mo](=[O])([OH])[O:2][Mo:1](=[O])(=[O])[OH]", "etchant_smiles": "[O-:3]P(O)(O)=O", "numbered_atoms": "1 is the centre, 2 leaves it, and 3 or an atom like it attacks. Protons on N, O, S and halogens are free to move, so the names are of the starting forms.", "total_charge": -1, "method": {"search": "A learned potential (OrbMol-v2), with a correction for the solvent that we fitted to DFT, searched at random for the complexes, intermediates and saddles, with protons passing directly or by way of the other molecules. It kept only paths on which the named etchant breaks the named bond, though a water may bind the centre too, and which leave the cluster's other bonds whole. So an attack by another of the molecules, on another bond or on a capping group may be faster. It also left out structures with a further bridge to a metal, which can be much lower. Most of that search ran on a quicker network that we taught to copy the potential, which then refined the lowest. A second search tried more of the waters on each metal, and other ways of sharing them and their protons, at the minima and saddles of the likelier paths, and a third did so again at those that then seemed to decide the barrier. DFT converged those that seemed clearly lower, and ωB97M-V chose among them. B3LYP-D4 binds each of a metal's ligands about 10 kJ/mol more weakly than ωB97M-V. That, and its liking for H₃O⁺, were then allowed for in choosing those forms, the paths and the side wells. All structures are closed shells, so no path by way of radicals, or of the solid's own electrons and holes, was searched.", "structures_and_vibrations": "B3LYP-D4 in PySCF, in a C-PCM continuum of water with SMD's radii (but at least 2 Å for metals), then converged the lowest candidates, followed each saddle downhill to both its ends by relaxations in short steps, and gave the vibrations, by differences of its forces. Its basis is def2-SVP on H to F, and def2-TZVP on heavier atoms without the main groups' f functions, with diffuse functions on N, chalcogens and halogens. Every structure, vibration and energy here is from DFT or beyond. ", "energies": "Final energies are single points by PySCF, in the def2-TZVPD basis with density fitting, in SMD's continuum of water at 25 °C, with SMD18's radii for Br and I and at least 2 Å for each metal. Elements past Kr have def2's scalar-relativistic core potentials, and there is no other relativity, no spin–orbit coupling and no counterpoise correction. The second continuum is C-PCM, with 1.2 times the van der Waals radii (1.32 Å for H, and at least 2.4 Å for metals) and no surface tensions. The values in a vacuum are on the same structures. There most ions with two or more negative charges don't bind their last electrons, which only the basis holds in. CCSD(T) is a composite estimate of its basis limit in a vacuum, with ωB97M-V's solvation energy added: Hartree–Fock in quadruple zeta, MP2's correlation extrapolated from triple and quadruple zeta (both by PySCF), and Psi4's DLPNO-CCSD(T) less its local MP2 in triple zeta, with its normal cut-offs, but for a tight one on pairs and looser ones on triples. The bases are jun-cc-pV(n+d)Z for H, B to F and Al to Cl, cc-pwCVnZ for the d block, and aug-cc-pwCVnZ less its highest diffuse shell for the heavier p block, with core potentials from Cu on. The d block's outer cores and the heavier p block's d shells are correlated, and other cores are frozen. On 14 small reactions of ours, the local approximation was 0.014 eV (0.6% of their mean size) from canonical CCSD(T) on average, and at most 0.04 eV (3%), and bound every complex a little too weakly.", "charges_and_bond_orders": "Charges, Wiberg's bond orders (both in intrinsic atomic orbitals) and frontier levels are ωB97M-V's in SMD. Atoms are numbered by their lines in that point's own structure, and angles are in degrees.", "free_energies": "A free energy adds to each method's energy the zero-point and thermal terms of a rigid rotor and harmonic oscillator, with Grimme's free-rotor entropy for soft modes, at 1 mol/L. Each state is the lowest arrangement that was found for it, with no symmetry number or entropy of conformers, so values are for one bond. Changes of conformer and of hydrogen bonds, the moves of protons away from an intermediate's centre or within the reactants' and products' complexes, and a metal's uptake of water are all taken to be fast.", "barriers_and_rates": "The barrier is the largest rise in free energy along the path, from the separate reactants, their complex, or any intermediate that is reached before that rise's top. B3LYP-D4, with estimated thermal terms, judges which minima off the path are so reached. But where such a minimum seemed deep enough to raise the barrier, and its way in lay within about 30 kJ/mol of that top, ωB97M-V at 25 °C settles it for all methods. Every method's barrier is along the path that is lowest by ωB97M-V, which needn't be its own lowest. Rates are Eyring's, with no tunnelling or recrossing. The continuum is that of pure water at 25 °C at every temperature, which is a rough stand-in for a hot or concentrated bath, and its own entropy is counted in the energy. Bringing molecules together costs a gas's entropy here, so a barrier from the separate reactants probably grows too fast with temperature, by roughly 15 kJ/mol in 100 K, and these rates give no reliable activation energy."}, "known_errors": "These calculations missed their check against measurements, in every method. On 31 measured rates of molecules in water, ωB97M-V's barriers are 13 kJ/mol (17%) off on average, which is over a hundredfold in rate. It orders 49 of 53 clearly different pairs of molecules' rates rightly, but its differences are about as far off as the measured ones are large. Against 19 etch rates of Si, Ge and their compounds, each taken as one site's barrier, it's 27 kJ/mol (30%) off, and orders only 16 of 21 clear pairs rightly, so it doesn't predict selectivities. Its 22 activation energies are 30 kJ/mol (51%) too low on average. No molecule tested an oxidation, fluoride's attack on Si, or any bond of Si or Ge but Si–O, and nothing tested HfO₂, ZrO₂, a low-k film or any III–V compound but AlN. For metals, ωB97M-V's barriers are 15 kJ/mol (29%) too low on average for eight exchanges on dissolved Al and Ga. Against nine etch rates of metals' oxides they are 44 (54%) too low, and order only 8 of 14 clear pairs rightly. In our own tests, three new searches in place of the one, with an earlier and less thorough way of following them up, moved 102 barriers by 4 kJ/mol (6%) on average, 13 of them by over 10, and by at most 26. Converging and vibrating the structures again in a triple-zeta basis on every atom moved 21 smaller cases' barriers by 1.2 kJ/mol (1.4%) on average, and by at most 4. The forces leave out the grid's response. Adding it, on a finer grid, moved 34 structures' free energies by 0.3 kJ/mol on average (0.4% of a typical barrier), and by at most 3.", "separate_reactants": {"about": "The zero of every level is the cluster alone at 1 mol/L, and the etchant together with its waters at 1 mol/L, each in the continuum. Its metal has taken up no more water there, so the other levels include any that it then binds.", "cluster": {"centre": "Mo6", "centre's_charge": 1.97, "centre's_neighbours": [{"atoms": "Mo6–O5", "group": "O(Mo), which leaves", "length_ang": 1.88, "bond_order": 0.76, "charge": -0.8, "hydrogen_bonds_accepted": 0}, {"atoms": "Mo6–O7", "group": "O", "length_ang": 1.697, "bond_order": 1.72, "charge": -0.62, "hydrogen_bonds_accepted": 0, "angle_from_the_leaving_atom": 110}, {"atoms": "Mo6–O8", "group": "O", "length_ang": 1.695, "bond_order": 1.73, "charge": -0.61, "hydrogen_bonds_accepted": 0, "angle_from_the_leaving_atom": 108}, {"atoms": "Mo6–O9", "group": "OH", "length_ang": 1.867, "bond_order": 0.87, "charge": -0.77, "hydrogen_bonds_accepted": 0, "angle_from_the_leaving_atom": 111}], "highest_filled_eV": -11.493, "lowest_empty_eV": -0.696, "imaginary_modes_counted_as_real_per_cm": ["28i"]}, "etchant_with_its_waters": {"molecules": "H₂PO₄⁻ + 3 H₂O", "highest_filled_eV": -10.132}}, "mechanism": "binding first: the metal takes a new group, beside its waters or in place of one, and the bond breaks afterwards", "lowest_path_found": [{"point": "the reactants' complex", "molecules": "Mo₂O₇²⁻ + H₃PO₄ + H₃O⁺ + 2 H₂O", "free_energy_at_25_C_kJ_per_mol": {"ωB97M-V": -26.0, "PBE0-D3(BJ)": -50.9, "r²SCAN-D4": -54.2, "LC-ωPBE-D3(BJ)": -34.5, "ωB97M-V in C-PCM": -45.4}, "energy_without_thermal_terms_by_ωB97M-V_kJ_per_mol": -97.5, "centre": "Mo6", "centre's_charge": 1.91, "centre's_neighbours": [{"atoms": "Mo6–O5", "group": "O(Mo), which leaves", "length_ang": 1.883, "bond_order": 0.77, "charge": -0.84, "hydrogen_bonds_accepted": 0}, {"atoms": "Mo6–O7", "group": "O", "length_ang": 1.722, "bond_order": 1.58, "charge": -0.73, "hydrogen_bonds_accepted": 0, "angle_from_the_leaving_atom": 109}, {"atoms": "Mo6–O8", "group": "O", "length_ang": 1.733, "bond_order": 1.49, "charge": -0.74, "hydrogen_bonds_accepted": 1, "angle_from_the_leaving_atom": 111}, {"atoms": "Mo6–O9", "group": "O", "length_ang": 1.771, "bond_order": 1.26, "charge": -0.79, "hydrogen_bonds_accepted": 2, "angle_from_the_leaving_atom": 110}]}, {"point": "saddle 1", "what": "Between the two ends of its descents, Mo6–O13 forms and H21 moves from O13 to O17.", "unstable_mode_per_cm": "424i", "that_mode_mostly_changes": ["O17–H21", "O13–H21"], "free_energy_at_25_C_kJ_per_mol": {"ωB97M-V": -25.4, "PBE0-D3(BJ)": -43.2, "r²SCAN-D4": -50.6, "LC-ωPBE-D3(BJ)": -32.7, "ωB97M-V in C-PCM": -55.9}, "energy_without_thermal_terms_by_ωB97M-V_kJ_per_mol": -91.4, "centre": "Mo6", "centre's_charge": 1.91, "centre's_neighbours": [{"atoms": "Mo6–O5", "group": "O(Mo), which leaves", "length_ang": 1.879, "bond_order": 0.77, "charge": -0.82, "hydrogen_bonds_accepted": 0}, {"atoms": "Mo6–O7", "group": "O", "length_ang": 1.706, "bond_order": 1.66, "charge": -0.66, "hydrogen_bonds_accepted": 0, "angle_from_the_leaving_atom": 113}, {"atoms": "Mo6–O8", "group": "O", "length_ang": 1.703, "bond_order": 1.72, "charge": -0.62, "hydrogen_bonds_accepted": 0, "angle_from_the_leaving_atom": 103}, {"atoms": "Mo6–O9", "group": "OH", "length_ang": 1.869, "bond_order": 0.88, "charge": -0.8, "hydrogen_bonds_accepted": 0, "angle_from_the_leaving_atom": 119}, {"atoms": "Mo6–O13", "group": "OH(P)", "length_ang": 2.606, "bond_order": 0.1, "charge": -0.93, "hydrogen_bonds_accepted": 0, "angle_from_the_leaving_atom": 76}], "other_changing_bonds": [{"atoms": "O13–H21", "length_ang": 1.157, "bond_order": 0.46}, {"atoms": "O17–H21", "length_ang": 1.26, "bond_order": 0.37}]}, {"point": "intermediate 1", "what": "an intermediate with the bond whole, and a new group other than water on the metal", "molecules": "Mo₂H₄PO₁₁⁻ + 3 H₂O", "free_energy_at_25_C_kJ_per_mol": {"ωB97M-V": -38.4, "PBE0-D3(BJ)": -50.4, "r²SCAN-D4": -54.0, "LC-ωPBE-D3(BJ)": -46.3, "ωB97M-V in C-PCM": -68.2}, "energy_without_thermal_terms_by_ωB97M-V_kJ_per_mol": -110.3, "centre": "Mo6", "centre's_charge": 1.92, "centre's_neighbours": [{"atoms": "Mo6–O5", "group": "O(Mo), which leaves", "length_ang": 1.897, "bond_order": 0.77, "charge": -0.81, "hydrogen_bonds_accepted": 0}, {"atoms": "Mo6–O7", "group": "O", "length_ang": 1.699, "bond_order": 1.74, "charge": -0.6, "hydrogen_bonds_accepted": 0, "angle_from_the_leaving_atom": 100}, {"atoms": "Mo6–O8", "group": "O", "length_ang": 1.699, "bond_order": 1.75, "charge": -0.59, "hydrogen_bonds_accepted": 0, "angle_from_the_leaving_atom": 101}, {"atoms": "Mo6–O9", "group": "OH₂", "length_ang": 2.167, "bond_order": 0.34, "charge": -0.73, "hydrogen_bonds_accepted": 0, "angle_from_the_leaving_atom": 166}, {"atoms": "Mo6–O13", "group": "O(P)", "length_ang": 1.984, "bond_order": 0.52, "charge": -0.96, "hydrogen_bonds_accepted": 0, "angle_from_the_leaving_atom": 87}], "imaginary_modes_counted_as_real_per_cm": ["7i"]}, {"point": "saddle 2", "what": "Between the two ends of its descents, H21 moves from O16 to O5.", "unstable_mode_per_cm": "286i", "that_mode_mostly_changes": ["O5–H21", "O16–H21"], "free_energy_at_25_C_kJ_per_mol": {"ωB97M-V": -6.7, "PBE0-D3(BJ)": -9.3, "r²SCAN-D4": -25.5, "LC-ωPBE-D3(BJ)": -13.9, "ωB97M-V in C-PCM": -38.5}, "energy_without_thermal_terms_by_ωB97M-V_kJ_per_mol": -73.4, "centre": "Mo6", "centre's_charge": 1.89, "centre's_neighbours": [{"atoms": "Mo6–O5", "group": "O(Mo), which leaves", "length_ang": 2.224, "bond_order": 0.27, "charge": -0.87, "hydrogen_bonds_accepted": 1}, {"atoms": "Mo6–O7", "group": "OH", "length_ang": 1.913, "bond_order": 0.79, "charge": -0.8, "hydrogen_bonds_accepted": 0, "angle_from_the_leaving_atom": 83}, {"atoms": "Mo6–O8", "group": "O", "length_ang": 1.708, "bond_order": 1.7, "charge": -0.59, "hydrogen_bonds_accepted": 1, "angle_from_the_leaving_atom": 93}, {"atoms": "Mo6–O9", "group": "O", "length_ang": 1.706, "bond_order": 1.74, "charge": -0.6, "hydrogen_bonds_accepted": 0, "angle_from_the_leaving_atom": 161}, {"atoms": "Mo6–O14", "group": "O(P)", "length_ang": 2.004, "bond_order": 0.49, "charge": -0.96, "hydrogen_bonds_accepted": 0, "angle_from_the_leaving_atom": 77}, {"atoms": "Mo6–O17", "group": "OH₂", "length_ang": 2.383, "bond_order": 0.18, "charge": -0.75, "hydrogen_bonds_accepted": 0, "angle_from_the_leaving_atom": 78}], "other_changing_bonds": [{"atoms": "O5–H21", "length_ang": 1.297, "bond_order": 0.33}, {"atoms": "O16–H21", "length_ang": 1.13, "bond_order": 0.49}]}, {"point": "intermediate 2", "what": "an intermediate with the bond whole, and a new group other than water on the metal", "molecules": "Mo₂H₆PO₁₂⁻ + 2 H₂O", "free_energy_at_25_C_kJ_per_mol": {"ωB97M-V": -32.3, "PBE0-D3(BJ)": -28.7, "r²SCAN-D4": -39.2, "LC-ωPBE-D3(BJ)": -37.9, "ωB97M-V in C-PCM": -71.5}, "energy_without_thermal_terms_by_ωB97M-V_kJ_per_mol": -101.1, "centre": "Mo6", "centre's_charge": 1.88, "centre's_neighbours": [{"atoms": "Mo6–O5", "group": "OH(Mo), which leaves", "length_ang": 2.303, "bond_order": 0.2, "charge": -0.83, "hydrogen_bonds_accepted": 0}, {"atoms": "Mo6–O7", "group": "OH", "length_ang": 1.917, "bond_order": 0.78, "charge": -0.81, "hydrogen_bonds_accepted": 0, "angle_from_the_leaving_atom": 80}, {"atoms": "Mo6–O8", "group": "O", "length_ang": 1.7, "bond_order": 1.75, "charge": -0.59, "hydrogen_bonds_accepted": 0, "angle_from_the_leaving_atom": 162}, {"atoms": "Mo6–O9", "group": "O", "length_ang": 1.701, "bond_order": 1.76, "charge": -0.58, "hydrogen_bonds_accepted": 0, "angle_from_the_leaving_atom": 92}, {"atoms": "Mo6–O14", "group": "O(P)", "length_ang": 2.007, "bond_order": 0.49, "charge": -0.95, "hydrogen_bonds_accepted": 0, "angle_from_the_leaving_atom": 75}, {"atoms": "Mo6–O17", "group": "OH₂", "length_ang": 2.326, "bond_order": 0.2, "charge": -0.76, "hydrogen_bonds_accepted": 0, "angle_from_the_leaving_atom": 75}]}, {"point": "saddle 3", "what": "Between the two ends of its descents, Mo6–O5 breaks.", "unstable_mode_per_cm": "30i", "that_mode_mostly_changes": ["O5–Mo6"], "free_energy_at_25_C_kJ_per_mol": {"ωB97M-V": -8.4, "PBE0-D3(BJ)": -9.0, "r²SCAN-D4": -16.8, "LC-ωPBE-D3(BJ)": -12.4, "ωB97M-V in C-PCM": -36.9}, "energy_without_thermal_terms_by_ωB97M-V_kJ_per_mol": -78.5, "centre": "Mo6", "centre's_charge": 1.91, "centre's_neighbours": [{"atoms": "Mo6–O5", "group": "OH(Mo), which leaves", "length_ang": 3.142, "bond_order": 0.03, "charge": -0.84, "hydrogen_bonds_accepted": 0}, {"atoms": "Mo6–O7", "group": "O", "length_ang": 1.694, "bond_order": 1.79, "charge": -0.57, "hydrogen_bonds_accepted": 0, "angle_from_the_leaving_atom": 76}, {"atoms": "Mo6–O8", "group": "OH", "length_ang": 1.893, "bond_order": 0.81, "charge": -0.79, "hydrogen_bonds_accepted": 0, "angle_from_the_leaving_atom": 71}, {"atoms": "Mo6–O9", "group": "O", "length_ang": 1.694, "bond_order": 1.76, "charge": -0.59, "hydrogen_bonds_accepted": 0, "angle_from_the_leaving_atom": 180}, {"atoms": "Mo6–O14", "group": "O(P)", "length_ang": 1.938, "bond_order": 0.59, "charge": -0.92, "hydrogen_bonds_accepted": 0, "angle_from_the_leaving_atom": 71}, {"atoms": "Mo6–O17", "group": "OH₂", "length_ang": 2.4, "bond_order": 0.16, "charge": -0.74, "hydrogen_bonds_accepted": 1, "angle_from_the_leaving_atom": 93}]}, {"point": "the products' complex", "molecules": "MoH₇PO₉ + MoHO₄⁻ + H₂O", "free_energy_at_25_C_kJ_per_mol": {"ωB97M-V": -30.3, "PBE0-D3(BJ)": -28.1, "r²SCAN-D4": -41.2, "LC-ωPBE-D3(BJ)": -32.4, "ωB97M-V in C-PCM": -64.5}, "energy_without_thermal_terms_by_ωB97M-V_kJ_per_mol": -108.7, "centre": "Mo6", "centre's_charge": 1.89, "centre's_neighbours": [{"atoms": "Mo6–O5", "group": "OH(Mo), which leaves", "length_ang": 4.022, "bond_order": 0, "charge": -0.83, "hydrogen_bonds_accepted": 0}, {"atoms": "Mo6–O7", "group": "O", "length_ang": 1.698, "bond_order": 1.78, "charge": -0.57, "hydrogen_bonds_accepted": 0}, {"atoms": "Mo6–O8", "group": "O", "length_ang": 1.714, "bond_order": 1.65, "charge": -0.61, "hydrogen_bonds_accepted": 1}, {"atoms": "Mo6–O9", "group": "OH", "length_ang": 1.907, "bond_order": 0.8, "charge": -0.79, "hydrogen_bonds_accepted": 0}, {"atoms": "Mo6–O14", "group": "O(P)", "length_ang": 1.99, "bond_order": 0.53, "charge": -0.94, "hydrogen_bonds_accepted": 0}, {"atoms": "Mo6–O15", "group": "OH₂", "length_ang": 2.318, "bond_order": 0.21, "charge": -0.76, "hydrogen_bonds_accepted": 0}, {"atoms": "Mo6–O17", "group": "OH₂", "length_ang": 2.337, "bond_order": 0.21, "charge": -0.76, "hydrogen_bonds_accepted": 0}]}], "barrier": {"at_25_C_kJ_per_mol": {"ωB97M-V": 31.7, "PBE0-D3(BJ)": 41.9, "r²SCAN-D4": 37.4, "LC-ωPBE-D3(BJ)": 33.8, "ωB97M-V in C-PCM": 34.6}, "range_over_the_methods_kJ_per_mol": 10.2, "that_range_as_percent_of_ωB97M-V's_barrier": 32, "by_ωB97M-V_it_runs": "from intermediate 1 to saddle 2", "its_parts_by_ωB97M-V_kJ_per_mol": {"energy_in_a_vacuum": 87.9, "the_continuum": -51.0, "zero_point_energy": -8.2, "thermal_enthalpy": -1.6, "minus_T_times_entropy": 4.5}, "the_same_rise_by_the_structures'_B3LYP-D4_kJ_per_mol": 42.2}, "rates": [{"celsius": 25, "barrier_by_ωB97M-V_kJ_per_mol": 31.7, "log10_of_the_rate_per_second_with_1_mol_per_L_of_etchant": {"ωB97M-V": 7.2, "PBE0-D3(BJ)": 5.4, "r²SCAN-D4": 6.2, "LC-ωPBE-D3(BJ)": 6.9, "ωB97M-V in C-PCM": 6.7}}, {"celsius": 80, "barrier_by_ωB97M-V_kJ_per_mol": 32.3, "log10_of_the_rate_per_second_with_1_mol_per_L_of_etchant": {"ωB97M-V": 8.1, "PBE0-D3(BJ)": 6.7, "r²SCAN-D4": 7.3, "LC-ωPBE-D3(BJ)": 7.8, "ωB97M-V in C-PCM": 7.6}}, {"celsius": 160, "barrier_by_ωB97M-V_kJ_per_mol": 33.2, "log10_of_the_rate_per_second_with_1_mol_per_L_of_etchant": {"ωB97M-V": 8.9, "PBE0-D3(BJ)": 7.8, "r²SCAN-D4": 8.3, "LC-ωPBE-D3(BJ)": 8.7, "ωB97M-V in C-PCM": 8.6}}], "another_path": {"mechanism": "binding first: the metal takes a new group, beside its waters or in place of one, and the bond breaks afterwards", "points": ["the reactants' complex", "saddle 1", "intermediate 1", {"point": "saddle 4", "what": "Between the two ends of its descents, Mo6–O5 breaks.", "unstable_mode_per_cm": "20, which isn't imaginary", "that_mode_mostly_changes": ["O5–Mo6"], "free_energy_at_25_C_kJ_per_mol": {"ωB97M-V": -3.5, "PBE0-D3(BJ)": -22.8, "r²SCAN-D4": -25.2, "LC-ωPBE-D3(BJ)": -13.0, "ωB97M-V in C-PCM": -28.3}, "energy_without_thermal_terms_by_ωB97M-V_kJ_per_mol": -64.3, "centre": "Mo6", "centre's_charge": 1.95, "centre's_neighbours": [{"atoms": "Mo6–O5", "group": "O(Mo), which leaves", "length_ang": 3.58, "bond_order": 0, "charge": -0.77, "hydrogen_bonds_accepted": 1}, {"atoms": "Mo6–O7", "group": "O", "length_ang": 1.697, "bond_order": 1.72, "charge": -0.62, "hydrogen_bonds_accepted": 0, "angle_from_the_leaving_atom": 66}, {"atoms": "Mo6–O8", "group": "O", "length_ang": 1.711, "bond_order": 1.63, "charge": -0.65, "hydrogen_bonds_accepted": 1, "angle_from_the_leaving_atom": 168}, {"atoms": "Mo6–O9", "group": "OH", "length_ang": 1.816, "bond_order": 1.05, "charge": -0.74, "hydrogen_bonds_accepted": 0, "angle_from_the_leaving_atom": 83}, {"atoms": "Mo6–O10", "group": "O(P)", "length_ang": 1.898, "bond_order": 0.67, "charge": -0.9, "hydrogen_bonds_accepted": 0, "angle_from_the_leaving_atom": 67}]}, "the products' complex"], "barrier_at_25_C_kJ_per_mol": {"ωB97M-V": 34.9, "PBE0-D3(BJ)": 28.1, "r²SCAN-D4": 29.0, "LC-ωPBE-D3(BJ)": 33.2, "ωB97M-V in C-PCM": 39.9}}, "net_reaction": {"about": "That bond's reaction with the neutral reagent, between separate molecules in the continuum with no explicit water, each at 1 mol/L but for water, which is pure. Against eight measured equilibria, ωB97M-V's net reactions are 28 kJ/mol (109%) too favourable for the four in which HF replaces a borate's OH, and 6 (47%) off on average for the rest.", "smiles": "O=P(O)(O)O + [O]=[Mo](=[O])([OH])[O][Mo](=[O])(=[O])[OH] >> O=P(O)(O)[O][Mo](=[O])(=[O])[OH] + [O]=[Mo](=[O])([OH])[OH]", "free_energy_at_25_C_kJ_per_mol": {"ωB97M-V": 11.1, "PBE0-D3(BJ)": 13.2, "r²SCAN-D4": 13.8, "LC-ωPBE-D3(BJ)": 11.1, "CCSD(T)": 18.6, "ωB97M-V in C-PCM": 16.7}, "energy_without_thermal_terms_by_ωB97M-V_kJ_per_mol": 11.8}, "starts_in_the_search": 10264, "doubts": ["Some of these results are doubtful; see the notes after them."], "series": ["MO₂(OH)–OMO₂OH, in which what changes is the element M", "MoO₂(OH)–OMoO₂OH with each etchant"], "structures_ang": {"the separate cluster": ["O 0.013 0.832 -2.370", "Mo 0.244 -0.690 -1.662", "O 1.974 -1.318 -1.981", "O -0.847 -1.778 -2.377", "O -0.124 -0.597 0.179", "Mo -0.273 0.577 1.640", "O 0.750 1.913 1.423", "O 0.221 -0.248 3.037", "O -2.016 1.222 1.820", "H 2.702 -0.685 -2.125", "H -2.645 0.774 2.417"], "the reactants' complex": ["O 0.991 -2.990 1.586", "Mo 2.016 -1.583 1.627", "O 3.425 -1.940 2.558", "O 1.141 -0.276 2.389", "O 2.534 -1.078 -0.130", "Mo 2.177 0.160 -1.502", "O 3.396 0.040 -2.712", "O 2.165 1.779 -0.881", "O 0.597 -0.185 -2.222", "O -2.702 0.736 -0.546", "P -1.863 -0.115 0.349", "O -2.727 -0.905 1.373", "O -1.052 -1.234 -0.407", "O -0.838 0.809 1.098", "O -1.532 -2.766 2.635", "O -1.240 1.656 -2.472", "O 0.124 3.523 -1.427", "H -1.898 1.351 -1.751", "H -0.427 -0.893 -1.111", "H 0.426 4.202 -2.050", "H -0.536 0.927 -2.495", "H -2.241 -1.647 1.908", "H -1.407 -2.540 3.570", "H -0.103 0.358 1.626", "H -0.736 2.479 -2.087", "H -0.619 -2.866 2.265", "H 0.929 2.998 -1.193"], "saddle 1": ["O -0.656 1.977 0.821", "Mo 0.954 2.373 0.234", "O 2.133 1.467 1.135", "O 1.244 4.050 0.492", "O 1.096 1.997 -1.617", "Mo 1.343 0.718 -2.971", "O 2.510 -0.456 -2.558", "O 2.055 1.630 -4.220", "O -0.148 0.018 -3.855", "O -1.900 -1.332 -2.370", "P -1.355 -1.019 -1.017", "O -1.510 -2.265 -0.070", "O 0.143 -0.619 -1.083", "O -2.143 0.173 -0.350", "O -0.440 -1.871 2.291", "O -1.074 0.571 3.161", "O 1.643 -1.167 0.731", "H -2.008 0.689 3.391", "H -0.813 -0.574 -3.392", "H 1.024 -1.490 1.437", "H 0.868 -0.900 -0.226", "H -1.159 -2.147 0.871", "H -0.508 -2.539 2.990", "H -1.575 0.863 0.114", "H -0.940 1.121 2.354", "H -0.730 -1.000 2.685", "H 1.943 -0.269 1.021"], "intermediate 1": ["O 2.413 -0.775 2.730", "Mo 2.224 0.944 2.517", "O 3.460 1.771 3.392", "O 0.652 1.430 3.113", "O 2.352 1.362 0.677", "Mo 1.588 0.863 -0.985", "O 2.435 -0.580 -1.284", "O 2.185 2.098 -1.987", "O 0.287 0.245 -2.604", "O -2.679 0.711 -0.334", "P -1.457 0.381 0.445", "O -1.222 -1.177 0.441", "O -0.178 1.068 -0.106", "O -1.593 0.838 1.943", "O 0.236 -2.302 2.195", "O -1.934 1.673 -2.779", "O -0.556 -2.202 -2.073", "H -2.532 1.357 -3.474", "H -0.044 -0.696 -2.484", "H -0.873 -1.984 -1.170", "H -0.535 0.813 -2.726", "H -0.615 -1.586 1.170", "H -0.253 -2.406 3.026", "H -0.722 1.035 2.422", "H -2.329 1.359 -1.928", "H 1.035 -1.762 2.425", "H -1.346 -2.478 -2.562"], "saddle 2": ["O -2.821 -0.417 0.081", "Mo -1.726 -0.570 -1.296", "O -2.455 0.070 -2.724", "O -1.353 -2.266 -1.538", "O -0.201 0.425 -0.892", "Mo 0.956 0.461 1.008", "O 1.007 2.341 0.655", "O 2.423 0.053 0.234", "O 1.318 0.422 2.674", "O -0.806 -3.617 0.715", "P -0.621 -2.480 1.807", "O -2.071 -1.947 2.174", "O 0.045 -3.009 3.015", "O 0.083 -1.342 1.033", "O 3.244 1.068 -2.235", "O 0.818 1.831 -2.585", "O -1.204 1.144 1.748", "H -1.025 -3.236 -0.187", "H 3.900 1.772 -2.109", "H -2.487 -1.412 1.440", "H 0.312 1.202 -1.794", "H 3.119 0.666 -1.348", "H 0.310 2.866 1.082", "H 0.706 2.767 -2.346", "H 1.816 1.615 -2.501", "H -1.362 0.863 2.663", "H -1.925 0.727 1.225"], "intermediate 2": ["O -1.836 1.179 -3.667", "Mo -0.943 0.429 -2.408", "O 0.291 -0.563 -3.120", "O -2.029 -0.565 -1.469", "O -0.148 1.838 -1.319", "Mo 1.292 1.633 0.466", "O 1.027 3.531 0.465", "O 1.898 1.340 2.028", "O 2.651 1.602 -0.558", "O 1.394 -2.630 0.186", "P 0.414 -1.585 0.829", "O -1.058 -2.017 0.455", "O 0.614 -1.573 2.303", "O 0.641 -0.229 0.102", "O 1.146 -3.006 -2.349", "O -0.941 0.233 3.570", "O -0.825 1.775 1.418", "H 1.288 -2.790 -0.818", "H 0.436 -3.640 -2.537", "H -1.468 -1.498 -0.307", "H -0.299 2.763 -1.580", "H 0.815 -2.135 -2.685", "H 0.304 3.849 1.031", "H -0.388 -0.499 3.193", "H -1.809 -0.163 3.741", "H -0.941 1.199 2.230", "H -1.528 1.522 0.799"], "saddle 3": ["O -3.383 0.582 -3.411", "Mo -2.407 0.258 -2.020", "O -2.218 -1.466 -1.800", "O -3.181 0.919 -0.591", "O -0.701 1.030 -2.224", "Mo 0.627 1.700 0.544", "O -0.727 2.717 0.480", "O 1.711 2.411 -0.837", "O 1.355 2.065 2.029", "O -1.448 -2.197 0.623", "P -1.165 -0.944 1.533", "O -2.510 -0.150 1.729", "O -0.577 -1.359 2.827", "O -0.247 -0.025 0.666", "O 1.354 -0.635 -2.262", "O 2.173 -1.585 2.362", "O 2.342 0.049 0.252", "H -1.753 -1.983 -0.315", "H 1.253 2.917 -1.531", "H -2.841 0.291 0.881", "H 0.087 0.402 -2.271", "H 1.757 -0.517 -1.372", "H 1.017 -1.544 -2.269", "H 2.679 -1.237 3.112", "H 1.229 -1.525 2.637", "H 2.334 -0.587 1.026", "H 3.240 0.414 0.204"], "the products' complex": ["O -2.441 1.059 -2.580", "Mo -0.917 0.444 -3.178", "O -1.089 0.015 -4.838", "O -0.477 -0.969 -2.225", "O 0.436 1.750 -3.061", "Mo 1.136 1.439 0.887", "O 0.854 2.674 2.018", "O 1.484 2.246 -0.585", "O 2.868 0.918 1.494", "O -1.736 -1.255 0.087", "P -1.984 0.174 0.716", "O -3.182 0.840 -0.063", "O -2.280 0.046 2.165", "O -0.746 1.041 0.376", "O 1.454 -0.553 -0.255", "O 1.203 -2.519 1.627", "O 0.535 -0.052 2.584", "H -1.298 -1.233 -0.815", "H 3.347 0.293 0.924", "H -2.980 0.966 -1.044", "H 0.816 1.962 -2.171", "H 1.394 -1.356 0.314", "H 0.819 -0.694 -0.994", "H 1.965 -3.026 1.951", "H 0.479 -3.159 1.539", "H 0.774 -0.988 2.377", "H -0.433 -0.060 2.749"], "saddle 4": ["O -0.797 3.750 -2.497", "Mo -0.737 2.042 -2.197", "O -1.774 1.220 -3.344", "O 1.028 1.423 -2.416", "O -1.302 1.728 -0.581", "Mo -0.732 -1.649 0.460", "O -1.771 -0.768 1.472", "O -0.334 -3.108 1.259", "O -1.546 -2.051 -1.112", "O 0.870 -0.681 0.145", "P 2.062 0.160 0.752", "O 1.536 0.792 2.078", "O 3.160 -0.862 1.180", "O 2.569 1.125 -0.258", "O -0.408 2.415 1.850", "O 2.299 -2.925 2.461", "O -3.287 -0.726 -2.301", "H 1.626 1.328 -1.620", "H -2.307 -1.493 -1.601", "H 0.762 1.474 1.988", "H 2.833 -1.669 1.720", "H -0.779 2.228 0.948", "H -0.110 3.337 1.821", "H 1.385 -3.078 2.146", "H 2.214 -2.761 3.414", "H -2.777 0.002 -2.754", "H -3.683 -1.255 -3.012"]}, "notes_on_the_results": {"doubts": ["For saddle 4: the surface is so flat that the vibrations don't confirm it as a saddle."]}, "run_times": ["search by a learned potential (OrbMol-v2) plus a model of solvation (27 atoms): 765 s on 32 vCPUs (AMD EPYC).", "convergence of saddles, with the descents to their ends, by B3LYP-D4 in C-PCM water, in PySCF, 7 runs (27 atoms): 704 to 2,236 s each on 16 vCPUs (AMD EPYC, Intel Xeon).", "relaxation of the lowest candidates by B3LYP-D4 in C-PCM water, in PySCF, 10 runs (27 atoms): 105 to 1,474 s each on 16 vCPUs (AMD EPYC, Intel Xeon).", "search by a learned potential (OrbMol-v2) plus a model of solvation, 6 runs (11 to 27 atoms): 102 to 1,344 s each on 16 vCPUs (AMD EPYC).", "vibrations by B3LYP-D4 in C-PCM water, in PySCF, 9 runs (27 atoms): 981 to 1,848 s each on 32 vCPUs (AMD EPYC, Intel Xeon).", "def2-TZVPD single points in PySCF, in four functionals in SMD water, and in ωB97M-V also in C-PCM and a vacuum, 17 runs (27 atoms): 1,211 to 2,190 s each on 8 vCPUs (AMD EPYC, Intel Xeon).", "relaxation of the lowest candidates by B3LYP-D4 in C-PCM water, in PySCF, 2 runs (11 to 12 atoms): 548 to 607 s each on 8 vCPUs (AMD EPYC, Intel Xeon).", "vibrations by B3LYP-D4 in C-PCM water, in PySCF, 3 runs (11 to 16 atoms): 150 to 207 s each on 16 vCPUs (AMD EPYC).", "relaxation of the lowest candidates by B3LYP-D4 in C-PCM water, in PySCF, 3 runs (7 to 16 atoms): 66 to 199 s each on 4 vCPUs (AMD EPYC).", "search by a learned potential (OrbMol-v2) plus a model of solvation, 2 runs (7 to 8 atoms): 157 to 161 s each on 4 vCPUs (AMD EPYC).", "vibrations by B3LYP-D4 in C-PCM water, in PySCF, 2 runs (7 to 8 atoms): 68 to 79 s each on 4 vCPUs (AMD EPYC).", "def2-TZVPD single points in PySCF, in four functionals in SMD water, and in ωB97M-V also in C-PCM and a vacuum, 5 runs (7 to 16 atoms): 109 to 608 s each on 4 vCPUs (AMD EPYC, Intel Xeon)."]}